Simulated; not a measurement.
{"formula": "SnSb3(PO4)4", "space_group": "Pm", "property": "band gap", "method": {"name": "HSE06, without phonons or spin–orbit coupling, but for the values that name the coupling", "program": "dft", "known_error": "We have no test on such magnets, and in our tests on 44 magnetic insulators of 3d metals HSE06 missed the measured gap by 0.7 eV on average."}, "notes": ["Whether the gap is direct is judged in the zone of the magnetic cell, which is twice as large as the crystal's primitive cell and folds its bands.", "That is with the moments along c, and is only an estimate, since a magnet's band edges may be other states in the two methods.", "The remaining notes are on the crystal's structure and ground state.", "r²SCAN can choose the wrong magnetic order, or give one to a crystal that really has none."], "caution": "The crystal's structure or ground state is in some doubt; see the notes after the results.", "values": {"band_gap_eV": 1.88, "gap_type": "indirect, but nearly direct", "least_direct_gap_eV": 1.9, "band_gap_with_spin_orbit_eV": 1.88, "sizes_of_the_largest_moments_within_atomic_spheres_μB": {"Sn": 0.12}}, "structure": {"cell": {"a": 5.173, "b": 6.716, "c": 9.555, "beta": 89.17}, "sites": [["Sn", "1a", 0.1983, 0, -0.0249], ["Sb", "1a", 0.0121, 0, 0.4665], ["Sb", "1b", 0.6971, 0.5, 0.1516], ["Sb", "1b", 0.4996, 0.5, 0.6473], ["P", "1a", 0.6606, 0, 0.1959], ["P", "1a", 0.5392, 0, 0.6928], ["P", "1b", 0.1428, 0.5, 0.9178], ["P", "1b", 0.0432, 0.5, 0.4196], ["O", "1a", 0.3693, 0, 0.1644], ["O", "1a", 0.5357, 0, 0.8537], ["O", "1a", 0.6727, 0, 0.3572], ["O", "1a", 0.8318, 0, 0.6525], ["O", "1b", 0.334, 0.5, 0.4583], ["O", "1b", 0.8511, 0.5, 0.9588], ["O", "1b", 1.0407, 0.5, 0.2571], ["O", "1b", 1.1512, 0.5, 0.7562], ["O", "2c", 0.2791, 0.3168, 0.9772], ["O", "2c", 0.4005, 0.1827, 0.6339], ["O", "2c", 0.801, 0.182, 0.1331], ["O", "2c", 0.9034, 0.317, 0.4778]], "relaxed_in": "r²SCAN", "starting_structure": "a calculated one from the Alexandria database"}, "ground_state": {"method": "r²SCAN", "program": "dft", "energy_above_hull_meV_per_atom": 55, "band_gap_eV": 1.2, "band_gap_with_spin_orbit_eV": 1.2, "magnetic_order": "antiferromagnetic"}, "notes_on_the_results": {"notes": ["Spin–orbit coupling doesn't change the gap in r²SCAN on this structure, and so is taken not to change HSE06's.", "The remaining notes are on the crystal's structure and ground state.", "The crystal's relaxation moved far from the starting structure.", "Each spin is spread over several atoms or lies between them. The spin density's absolute value adds up to 0.97 μB per formula unit, and the moments within atomic spheres, without their signs, to 0.36. The state that counts as parallel spins has a net moment of 1.00 μB per formula unit."]}, "run_times": {"this_property": ["HSE06 single point with band energies (48 atoms, 18 k-points, bands at 6 k-points, spin-polarised): 10 min on 32 vCPUs (Intel Xeon)."]}}